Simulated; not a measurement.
{"material": "amorphous HfO₂", "defect": "interstitial O", "method": "These results are calculated by density functional theory, in the hybrid HSE06 unless a key names another functional. The film is modelled by 6 periodic cells, with no surface, which were chosen from 12 for a low energy and a wide gap. First the learned potential PET-MAD-S 1.6 quenched them from the melt at about 70 K/ps, with springs to keep hot anions from pairing. r²SCAN then aged each by keeping whichever of over 100 local disturbances lowered it, and r²SCAN+rVV10 relaxed it to zero stress. Plain r²SCAN then relaxed its atoms once more. Each site is a random hollow of a cell. The film only relaxes about the defect, and isn't melted or annealed with it. The search can move the defect by a bond or more, and to another place at each charge. Our plane-wave PAW DFT code relaxed each charge at fixed volume and spin, first in r²SCAN (500 eV) from distorted starts and from the neighbouring charges' structures, and then in HSE06 (450 eV) from the best of those, at Γ. Spin–orbit coupling and zero-point motion are left out. Charged cells have Kumagai and Oba's correction, and vertical levels that of Gake et al., both in our own code, with the film's dielectric constants from perturbation theory in r²SCAN, at Γ in one to three of its cells.", "known_error": "In our tests, mostly on vacancies, H and main-group guests in oxides and nitrides, a site's thermodynamic level in HSE06 moved by 0.05 eV in VASP at the same structures (root mean square), by 0.2 in a cell four times as large, and by 0.2 with 60% more starts, which moved a mean of six sites by 0.1. Most hardly moved, and a few by 1 eV or more. Those starts moved HSE06's vertical levels by 0.4 eV, and formation energies in both HSE06 and r²SCAN by 0.2, apart from two sites in Si₃N₄. Where we compared them, HSE06's gaps of such cells lay from about 1.5 eV under measured ones (SiO₂ and AlN) to about 1 over (Nb₂O₅), so whether a level near an edge is in a real film's gap isn't settled.", "check_against_measurements": "In HSE06, eleven vertical levels in amorphous oxides were 0.9 eV from measured absorption, photoemission and detrapping energies (root mean square), which misses our bar of 0.6, though an absorption also has the attraction that these leave out. The error in a change was 1.2 eV, against 2.1 for predicting none. HSE06's thermodynamic levels in two silicate glasses failed against redox potentials in melts: under 80% of pairs were in order, and changes were worse than predicting none. A melt compensates each charge and these cells don't, and the errors follow the defect's charge, by about 1 eV for each unit.", "definitions": "A level is the Fermi level at which two relaxed charges are equal in energy, whatever barrier lies between them. A vertical level keeps the atoms of its first charge, and has no attraction between electron and hole. Each method's edges are its own highest filled and lowest empty levels of the same cell with nothing added. They can be tail states, and they and the film's own traps can lie on the miscoordinated atoms that a fast quench leaves. U is the level at which a charge gains an electron less that at which it loses one. It is given only at sites where every carrier is on or beside the defect, so its mean needn't be the difference of the mean levels. A carrier counts as spread if under about half of it lies in a sphere of 15 atoms' volume. So small a cell can't hold a shallow, hydrogen-like state. A state with no unpaired electron is spin-restricted. Each method has its own state of each charge, which is the lowest that it found, except that one with a spread carrier has to be 0.7 eV lower to count, and one with a carrier trapped elsewhere 0.5 eV. Charges that weren't tried can be lower, as the film itself can trap further carriers. A bond is any contact within 0.45 Å of the covalent radii's sum that no third atom bridges at over 80°. Formation energies have the Fermi level at the method's own valence edge, and exchange atoms with O₂ molecules. They leave out what the glass itself gained, where undoing the defect shows a gain. An atom's spin or share is that in its Voronoi cell.", "charges_tried": ["+1", "0", "−1", "−2"], "site": "1 of 6", "place_angstrom": [6.29, 0.83, 10.31], "the_host_cells_atoms_by_number_of_bonds_in_r2scan": {"Hf": {"6": 14, "7": 14, "8": 8}, "O": {"2": 1, "3": 41, "4": 29, "5": 1}}, "structure_before_relaxing_made_from_the_r2scan_host": {"lattice_angstrom": [[10.566, 0.143, -0.157], [0.142, 10.863, -0.103], [-0.16, -0.101, 11.085]], "positions_angstrom": {"Hf1": [2.83, 9.88, 4.2], "Hf2": [1.1, 7.46, 5.82], "Hf3": [1.39, 3.92, 6.67], "Hf4": [3.85, 0.9, 6.82], "Hf5": [7.63, 8.93, 0.02], "Hf6": [0.51, 0.97, 2.54], "Hf7": [5.43, 5.91, 0.82], "Hf8": [6.88, 2.79, 9.57], "Hf9": [0.2, 3.37, 9.79], "Hf10": [7.76, 5.95, 9.0], "Hf11": [4.7, 8.28, 9.58], "Hf12": [6.27, 1.46, 5.02], "Hf13": [2.4, 4.17, 1.29], "Hf14": [4.3, 10.54, 1.34], "Hf15": [9.91, 8.02, 3.05], "Hf16": [9.15, 10.54, 5.29], "Hf17": [3.37, 2.3, 9.87], "Hf18": [4.66, 7.24, 6.59], "Hf19": [7.89, 0.35, 2.36], "Hf20": [9.37, 0.56, 10.02], "Hf21": [6.86, 10.21, 8.13], "Hf22": [10.09, 8.23, 8.78], "Hf23": [8.76, 3.55, 6.16], "Hf24": [6.33, 8.5, 3.11], "Hf25": [0.06, 4.59, 3.46], "Hf26": [2.98, 2.38, 4.25], "Hf27": [1.3, 10.69, 7.79], "Hf28": [5.25, 2.62, 1.64], "Hf29": [8.43, 3.65, 1.19], "Hf30": [0.07, 6.25, 0.44], "Hf31": [7.87, 7.48, 5.91], "Hf32": [2.57, 5.91, 9.0], "Hf33": [5.49, 4.24, 6.86], "Hf34": [1.37, 9.25, 11.39], "Hf35": [6.95, 5.21, 3.91], "Hf36": [3.57, 5.76, 3.68], "O37": [3.37, 9.23, 10.92], "O38": [9.57, 8.49, 5.09], "O39": [4.22, 0.54, 4.81], "O40": [8.63, 4.25, 3.15], "O41": [2.27, 2.12, 6.36], "O42": [9.65, 5.28, 9.69], "O43": [1.65, 5.54, 2.61], "O44": [7.63, 1.1, 8.89], "O45": [7.4, 4.0, 7.93], "O46": [3.64, 5.94, 1.58], "O47": [0.39, 12.24, 8.94], "O48": [6.81, 3.52, 5.24], "O49": [5.11, 5.43, 5.17], "O50": [10.19, 3.73, 7.6], "O51": [8.99, 2.66, 10.37], "O52": [10.46, 3.65, 5.08], "O53": [4.62, 2.68, 5.79], "O54": [3.1, 7.26, 5.18], "O55": [4.35, 1.15, 11.2], "O56": [5.33, 8.9, 7.7], "O57": [0.48, 11.11, 0.58], "O58": [2.15, -0.59, 2.12], "O59": [1.9, 2.61, -0.04], "O60": [2.14, 3.74, 8.69], "O61": [1.23, 8.68, 4.12], "O62": [7.28, 10.46, 4.15], "O63": [7.04, 4.73, 10.56], "O64": [3.84, 1.41, 2.5], "O65": [6.16, 7.8, 1.01], "O66": [2.97, 0.69, 8.67], "O67": [1.38, 2.88, 2.81], "O68": [6.01, 9.84, 10.01], "O69": [10.43, 4.32, 0.96], "O70": [8.49, 10.78, 0.35], "O71": [8.93, 7.05, 7.67], "O72": [0.64, 8.7, 7.35], "O73": [0.51, 8.13, 1.46], "O74": [8.61, 9.6, 9.19], "O75": [5.5, 6.5, 3.01], "O76": [8.98, 7.48, 10.52], "O77": [10.68, 6.4, 4.44], "O78": [6.57, 1.85, 3.04], "O79": [4.28, 3.85, 0.23], "O80": [2.4, 4.37, 4.91], "O81": [1.57, 5.08, 10.73], "O82": [3.95, 5.31, 7.51], "O83": [3.97, 3.81, 2.96], "O84": [7.83, 7.12, 3.82], "O85": [8.25, 5.44, 5.61], "O86": [5.99, 8.08, 5.23], "O87": [9.84, 10.76, 3.3], "O88": [0.06, 11.17, 6.43], "O89": [6.11, -0.6, 1.78], "O90": [9.62, 6.34, 2.04], "O91": [6.39, 6.3, 7.3], "O92": [4.21, 6.37, 10.19], "O93": [3.28, 7.69, 8.19], "O94": [6.61, 7.43, 9.67], "O95": [6.91, 2.36, 0.45], "O96": [5.85, 0.65, 6.95], "O97": [9.22, 1.97, 2.02], "O98": [1.09, 7.4, 10.07], "O99": [8.2, 1.56, 5.74], "O100": [6.47, 4.42, 1.95], "O101": [8.0, 9.49, 6.66], "O102": [0.52, 9.84, 9.56], "O103": [8.29, 8.94, 2.13], "O104": [1.32, 5.94, 7.26], "O105": [1.69, 0.76, 4.18], "O106": [2.78, 10.13, 6.31], "O107": [4.37, 9.18, 3.05], "O108": [5.03, 2.86, 8.65], "O109": [6.29, 0.83, 10.31]}}, "gap_in_hse06_ev": 5.63, "gap_in_r2scan_ev": 4.49, "levels": [{"charges": "+1/0", "above_valence_edge_in_hse06_ev": 1.16, "below_conduction_edge_in_hse06_ev": 4.47, "above_valence_edge_in_r2scan_ev": 0.52, "notes_on_hse06": ["Here a carrier lies mainly on the film's atoms beyond the defect's first neighbours at charge +1, in a trap that the film has anyway or that the defect made, or the defect has moved."]}, {"charges": "0/−1", "above_valence_edge_in_hse06_ev": 2.42, "below_conduction_edge_in_hse06_ev": 3.22, "above_valence_edge_in_r2scan_ev": 1.39}, {"charges": "−1/−2", "above_valence_edge_in_hse06_ev": 1.54, "below_conduction_edge_in_hse06_ev": 4.1, "above_valence_edge_in_r2scan_ev": 0.83}, {"charges": "0/−2", "above_valence_edge_in_hse06_ev": 1.98, "below_conduction_edge_in_hse06_ev": 3.66, "above_valence_edge_in_r2scan_ev": 1.11}], "vertical_levels": [{"from_charge": "−1", "to_charge": "−2", "above_valence_edge_in_hse06_ev": 3.33, "below_conduction_edge_in_hse06_ev": 2.31}, {"from_charge": "−2", "to_charge": "−1", "above_valence_edge_in_hse06_ev": 0.4, "below_conduction_edge_in_hse06_ev": 5.23}], "u_by_charge_in_hse06_ev": {"−1": -0.88}, "states_in_hse06": [{"charge": "+1", "unpaired_electrons": 1, "carriers": "some trapped elsewhere in the film", "lowest_of_the_charges_tried_at_fermi_levels": "below 1.16 eV", "formation_energy_in_hse06_ev": -0.25, "formation_energy_in_r2scan_ev": 0.22, "correction_included_in_hse06_ev": 0.16, "bonds_of_the_added_O": "O at 1.42, Hf at 2.12, Hf at 2.21 Å", "O_atoms_that_moved_over_1.2_angstrom_and_may_have_moved_the_defect": 1, "new_bonds_between_anions": ["O55–O109 at 1.42 Å"], "atoms_with_most_spin": [{"atom": "O75", "spin": 0.71, "from_the_added_atom_angstrom": 6.9, "bonds": "Hf at 2.10, Hf at 2.19, Hf at 2.23 Å"}, {"atom": "O49", "spin": 0.14, "from_the_added_atom_angstrom": 6.4, "bonds": "Hf at 2.13, Hf at 2.18, Hf at 2.29, Hf at 2.33 Å"}], "other_minima": [{"uncorrected_energy_over_this_in_hse06_ev": 0.62, "unpaired_electrons": 1, "carriers": "on or beside the defect"}, {"uncorrected_energy_over_this_in_hse06_ev": 1.29, "unpaired_electrons": 3}, {"uncorrected_energy_over_this_in_hse06_ev": 2.19, "unpaired_electrons": 3}], "unpaired_electrons_tried_in_either_method": [1, 3], "starts": {"HSE06": 4, "r²SCAN": 23}, "largest_force_ev_per_angstrom": 0.016, "relaxed_positions_of_atoms_that_moved_over_0.15_angstrom": {"Hf5": [7.62, 8.83, 0.14], "Hf7": [5.57, 5.87, 0.48], "Hf17": [3.4, 2.43, 9.7], "O46": [3.9, 5.9, 1.61], "O64": [3.85, 1.41, 2.34], "O65": [6.28, 7.61, 1.28], "O68": [6.05, 9.64, 10.07], "O75": [5.42, 6.61, 3.3], "O92": [4.06, 6.35, 10.15], "O94": [6.43, 7.12, 9.95], "O108": [5.0, 3.14, 8.49], "O109": [5.14, 1.25, 9.95]}}, {"charge": "0", "unpaired_electrons": 0, "carriers": "on or beside the defect", "lowest_of_the_charges_tried_at_fermi_levels": "above 1.16 eV and below 1.98 eV", "formation_energy_in_hse06_ev": 0.91, "formation_energy_in_r2scan_ev": 0.74, "bonds_of_the_added_O": "O at 1.42, Hf at 2.10, Hf at 2.20 Å", "O_atoms_that_moved_over_1.2_angstrom_and_may_have_moved_the_defect": 1, "new_bonds_between_anions": ["O55–O109 at 1.42 Å"], "other_minima": [{"uncorrected_energy_over_this_in_hse06_ev": 0.36, "unpaired_electrons": 0}, {"uncorrected_energy_over_this_in_hse06_ev": 1.15, "unpaired_electrons": 2, "carriers": "some trapped elsewhere in the film"}], "unpaired_electrons_tried_in_either_method": [0, 2], "starts": {"HSE06": 4, "r²SCAN": 21}, "largest_force_ev_per_angstrom": 0.052, "relaxed_positions_of_atoms_that_moved_over_0.15_angstrom": {"Hf8": [6.74, 2.72, 9.6], "Hf17": [3.37, 2.43, 9.72], "O64": [3.83, 1.39, 2.35], "O66": [2.88, 0.79, 8.59], "O108": [4.98, 3.13, 8.47], "O109": [5.12, 1.28, 9.95]}}, {"charge": "−1", "unpaired_electrons": 1, "carriers": "on or beside the defect", "formation_energy_in_hse06_ev": 3.33, "formation_energy_in_r2scan_ev": 2.13, "correction_included_in_hse06_ev": 0.02, "bonds_of_the_added_O": "Hf at 2.15, Hf at 2.25, Hf at 2.35 Å", "O_atoms_that_moved_over_1.2_angstrom_and_may_have_moved_the_defect": 1, "atoms_with_most_spin": [{"atom": "O109", "spin": 0.74}, {"atom": "O108", "spin": 0.18, "from_the_added_atom_angstrom": 2.2, "bonds": "Hf at 2.12, Hf at 2.17, Hf at 2.17 Å"}], "unpaired_electrons_tried_in_either_method": [1], "starts": {"HSE06": 1, "r²SCAN": 15}, "largest_force_ev_per_angstrom": 0.016, "relaxed_positions_of_atoms_that_moved_over_0.15_angstrom": {"Hf21": [6.82, 10.33, 8.2], "O44": [7.87, 1.14, 8.72], "O55": [4.2, 1.14, 11.36], "O64": [3.91, 1.38, 2.63], "O108": [4.99, 3.19, 8.55], "O109": [5.36, 1.16, 9.26]}}, {"charge": "−2", "unpaired_electrons": 0, "lowest_of_the_charges_tried_at_fermi_levels": "above 1.98 eV", "formation_energy_in_hse06_ev": 4.87, "formation_energy_in_r2scan_ev": 2.96, "correction_included_in_hse06_ev": 0.22, "bonds_of_the_added_O": "Hf at 2.18, Hf at 2.24, Hf at 2.27, Hf at 2.28 Å", "O_atoms_that_moved_over_1.2_angstrom_and_may_have_moved_the_defect": 1, "unpaired_electrons_tried_in_either_method": [0], "starts": {"HSE06": 2, "r²SCAN": 9}, "largest_force_ev_per_angstrom": 0.037, "relaxed_positions_of_atoms_that_moved_over_0.15_angstrom": {"Hf4": [3.99, 0.87, 6.94], "Hf8": [6.79, 2.66, 9.47], "Hf17": [3.58, 2.33, 9.79], "Hf21": [6.77, 10.36, 8.2], "O39": [4.15, 0.71, 4.82], "O44": [7.85, 1.12, 8.71], "O53": [4.81, 2.63, 6.14], "O66": [2.8, 0.81, 8.64], "O82": [3.9, 5.45, 7.41], "O96": [5.9, 0.26, 6.57], "O108": [5.04, 3.61, 8.88], "O109": [5.29, 1.23, 8.76]}}]}